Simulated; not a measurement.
{"formula": "Sr16Mn8O29", "space_group": "P1", "property": "band gap and magnetic moments under pressure", "method": {"name": "r²SCAN+U (U = 1.7 eV on Mn), from cells of slightly less and more volume with the shape and atoms relaxed, at 0 K", "program": "dft", "known_error": "In our tests of r²SCAN on nine mostly stiff crystals without moments, the gap's dE/d ln V was on average 1.0 eV from the measured one and its dE/dP 7 meV per GPa, though a soft crystal's error per GPa can be many times that, and those tests say nothing of a magnet's slopes."}, "notes": ["The remaining notes are on the crystal's structure and ground state.", "In our tests on oxides, the gap in r²SCAN with a U missed measured ones by 0.5 eV on average, and was about as often too wide as too narrow.", "r²SCAN+U can choose the wrong magnetic order, or give one to a crystal that really has none."], "structure": {"cell": {"a": 6.829, "b": 10.244, "c": 10.803, "alpha": 90.12, "beta": 90.06, "gamma": 104.39}, "sites": [["Sr", "1a", 0, 0, 0], ["Sr", "1a", 0.0031, 0.9868, 0.5052], ["Sr", "1a", 0.1775, 0.5864, 0.2625], ["Sr", "1a", 0.1966, 0.6032, 0.765], ["Sr", "1a", 0.2336, 0.231, 0.2506], ["Sr", "1a", 0.2566, 0.2436, 0.7556], ["Sr", "1a", 0.4243, 0.8469, 0.5083], ["Sr", "1a", 0.4464, 0.8504, 0.0034], ["Sr", "1a", 0.4817, 0.493, 0.512], ["Sr", "1a", 0.5067, 0.491, 0.01], ["Sr", "1a", 0.6766, 0.0841, 0.2491], ["Sr", "1a", 0.6817, 0.1011, 0.7543], ["Sr", "1a", 0.7359, 0.7343, 0.2607], ["Sr", "1a", 0.754, 0.7502, 0.764], ["Sr", "1a", 0.9284, 0.3508, 0.0065], ["Sr", "1a", 0.9446, 0.3374, 0.5082], ["Mn", "1a", 0.2128, 0.9153, 0.253], ["Mn", "1a", 0.2171, 0.921, 0.7595], ["Mn", "1a", 0.463, 0.1677, 0.006], ["Mn", "1a", 0.4708, 0.1692, 0.5055], ["Mn", "1a", 0.7111, 0.4151, 0.2613], ["Mn", "1a", 0.7202, 0.4201, 0.755], ["Mn", "1a", 0.9581, 0.665, 0.5085], ["Mn", "1a", 0.9725, 0.6725, 0.0078], ["O", "1a", 0.081, 0.7852, 0.6406], ["O", "1a", 0.083, 0.7872, 0.3686], ["O", "1a", 0.105, 0.8057, 0.8946], ["O", "1a", 0.1811, 0.5826, 0.5182], ["O", "1a", 0.2142, 0.6006, 0.018], ["O", "1a", 0.2276, 0.2493, 0.0065], ["O", "1a", 0.2474, 0.2538, 0.4965], ["O", "1a", 0.3286, 0.0307, 0.1207], ["O", "1a", 0.3331, 0.036, 0.6332], ["O", "1a", 0.3464, 0.0525, 0.8748], ["O", "1a", 0.355, 0.0552, 0.3773], ["O", "1a", 0.4355, 0.8269, 0.2478], ["O", "1a", 0.4525, 0.8436, 0.7581], ["O", "1a", 0.471, 0.4831, 0.2682], ["O", "1a", 0.4962, 0.5072, 0.7495], ["O", "1a", 0.5781, 0.284, 0.142], ["O", "1a", 0.5889, 0.2944, 0.8905], ["O", "1a", 0.6056, 0.3056, 0.6195], ["O", "1a", 0.6988, 0.0931, 0.0047], ["O", "1a", 0.7109, 0.096, 0.4976], ["O", "1a", 0.721, 0.7375, 0.5163], ["O", "1a", 0.748, 0.7572, 0.0163], ["O", "1a", 0.8163, 0.5204, 0.4042], ["O", "1a", 0.8502, 0.549, 0.8674], ["O", "1a", 0.8532, 0.5554, 0.1361], ["O", "1a", 0.9321, 0.3286, 0.2658], ["O", "1a", 0.9616, 0.3494, 0.7485], ["O", "1a", 0.9705, 0.9831, 0.2447], ["O", "1a", 0.9809, -0.0006, 0.7562]], "relaxed_in": "r²SCAN+U (U = 1.7 eV on Mn)", "starting_structure": "a calculated one from the Materials Project"}, "values": {"gap_slope_with_pressure_meV_per_GPa": 26.1, "gap_slope_with_log_volume_eV": -2.95, "least_direct_gap_slope_with_log_volume_eV": -2.84, "log_moment_slope_with_log_volume": 0.26, "hydrostatic_bulk_modulus_GPa": 113}, "ground_state": {"method": "r²SCAN+U", "program": "dft", "energy_above_hull_meV_per_atom": 0, "band_gap_eV": 1.58, "magnetic_order": "ferrimagnetic"}, "notes_on_the_results": {"notes": ["With 2% less and more volume (steps of 0.02 in ln V), and the shape and atoms relaxed, in the same magnetic order, the pressure changes by +2.36 and −2.16 GPa, which is a bulk modulus of 113 GPa. Each 1% of volume changes a by 0.27%, b by 0.33% and c by 0.37%, and the angles too.", "The r²SCAN+U gap changes by +60 meV when squeezed and by −58 meV when stretched, so dE/d ln V is −2.95 eV and dE/dP is 26.1 meV per GPa.", "The least direct gap changes by +58 meV when squeezed and by −56 meV when stretched, so its dE/d ln V is −2.84 eV and its dE/dP is 25.1 meV per GPa.", "The integral of the spin density's size, which is 0.60 μB per atom, changes by −0.53% when squeezed and by +0.53% when stretched, so d ln m/d ln V is 0.26.", "The remaining notes are on the crystal's structure and ground state.", "Its opposed Mn moments are equal, as in an antiferromagnet, and it counts as ferrimagnetic only because no symmetry relates their sites."]}, "run_times": {"this_property": ["r²SCAN+U relaxation in a fixed cell, 9 runs (53 atoms, 60 k-points, spin-polarised): from 7.4 min (3 steps) to 14 min (5 steps) on 16 vCPUs (Intel Xeon), summing to 98 min.", "r²SCAN+U single point with band energies, 3 runs (53 atoms, 60 k-points, bands at 39 k-points, spin-polarised): 4.4 to 6.7 min each on 16 vCPUs (Intel Xeon), summing to 17 min.", "Together these used 31 vCPU-hours."]}}